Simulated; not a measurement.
{"formula": "BaPdP2O7", "space_group": "Pnma", "property": "electric field gradients and quadrupole couplings", "method": {"name": "r²SCAN", "program": "dft", "known_error": "In our tests on 74 crystals, 83 quadrupole couplings of various elements lay typically 10% from the measured ones, and within 25% four times in five, though small ones can be far off."}, "notes": ["The gradients are for atoms at rest. Vzz is the tensor's principal value of largest size. A coupling is the size of eQVzz/h, for the isotope's tabulated quadrupole moment Q (Stone, IAEA, INDC(NDS)-0833, 2021). A site's number counts its element's sites in the structure's order.", "The remaining notes are on the crystal's structure and ground state.", "In our tests on compounds of Rh, Ir, Pd, Pt or Au with oxygen or a halogen, the gap in r²SCAN was typically 30 to 50% narrower than HSE06's, which may itself be too wide."], "caution": "Some of these results are doubtful; see the notes after them.", "values": {"sites": {"Ba": {"Vzz_1e21_V_per_m2": -9.25, "asymmetry": 0.18, "isotope": "137Ba", "quadrupole_coupling_size_MHz": 52.8, "highest_NQR_line_MHz": 26.5}, "Pd": {"Vzz_1e21_V_per_m2": null}, "P1": {"Vzz_1e21_V_per_m2": 4.88, "asymmetry": 0.76}, "P2": {"Vzz_1e21_V_per_m2": 5.21, "asymmetry": 0.7}, "O1": {"Vzz_1e21_V_per_m2": 12.7, "asymmetry": 0.67, "Vzz_axis": "at 27° to its shortest bond (to P)", "isotope": "17O", "quadrupole_coupling_size_MHz": 7.83, "highest_NQR_line_MHz": 2.19}, "O2": {"Vzz_1e21_V_per_m2": 7.71, "asymmetry": 0.07, "Vzz_axis": "towards a neighbouring P", "isotope": "17O", "quadrupole_coupling_size_MHz": 4.78, "highest_NQR_line_MHz": 1.43}, "O3": {"Vzz_1e21_V_per_m2": 7.9, "asymmetry": 0.03, "Vzz_axis": "towards a neighbouring P", "isotope": "17O", "quadrupole_coupling_size_MHz": 4.89, "highest_NQR_line_MHz": 1.47}, "O4": {"Vzz_1e21_V_per_m2": 9.62, "asymmetry": 0.99, "isotope": "17O", "quadrupole_coupling_size_MHz": 5.95, "highest_NQR_line_MHz": 1.58}, "O5": {"Vzz_1e21_V_per_m2": 9.26, "asymmetry": 0.98, "isotope": "17O", "quadrupole_coupling_size_MHz": 5.73, "highest_NQR_line_MHz": 1.52}}}, "structure": {"cell": {"a": 13.947, "b": 6.101, "c": 7.549}, "sites": [["Ba", "4c", 0.2389, 0.25, 0.2503], ["Pd", "4a", 0, 0, 0], ["P", "4c", 0.1196, 0.25, 0.7245], ["P", "4c", 0.416, 0.25, 0.817], ["O", "4c", 0.024, 0.25, 0.6046], ["O", "4c", 0.2047, 0.25, 0.6049], ["O", "4c", 0.3452, 0.25, 0.9639], ["O", "8d", 0.0913, 0.5398, 0.2043], ["O", "8d", 0.1161, 0.0419, 0.841]], "relaxed_in": "r²SCAN", "starting_structure": "a calculated one from the Materials Project"}, "ground_state": {"method": "r²SCAN", "program": "dft", "energy_above_hull_meV_per_atom": 0, "magnetic_order": "none"}, "notes_on_the_results": {"notes": ["In 10²¹ V/m², Vzz comes out as −22.2 (asymmetry 0.04) at Pd. That isn't given as a value, since it's what is left of large parts that cancel, on which our codes have disagreed.", "By Löwdin's projections, O1's p orbital along the axis of Vzz holds 1.48 electrons, and the two across it 1.79 each on average; O4's p orbital along the axis of Vzz holds 1.53 electrons, and the two across it 1.76 each on average; O5's p orbital along the axis of Vzz holds 1.53 electrons, and the two across it 1.75 each on average. These counts move charge from anions to cations, so they compare only between sites with like neighbours, and to about 0.03 electron. In our tests such counts followed large changes of a gradient, but not always those of about 10%.", "Where the asymmetry is near 1, Vzz's sign and axis say little."]}, "run_times": {"this_property": ["r²SCAN single point with electric field gradients (44 atoms, 64 k-points): 20 s on 16 vCPUs (AMD EPYC).", "r²SCAN single point (44 atoms, 64 k-points): 43 s on 16 vCPUs (AMD EPYC).", "Together these used 17 vCPU-minutes."]}}